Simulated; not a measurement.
{"formula": "Hg2PdBr8", "space_group": "C2/m", "property": "relaxed structure and formation energy", "method": {"name": "r²SCAN+rVV10", "program": "dft", "known_error": "On crystals of molecules or chains in our tests, it missed measured formation enthalpies by 0.07 eV per atom and volumes by 3% on average. Its competing phases and elements may have used any of our builds. Put on one zero, their energies agreed within 0.13 meV per atom in nine of ten, but about one magnetic run in fifty ended in another state."}, "notes": ["The values with spin–orbit coupling rest on a further run, with no atom moved. All the others leave it out.", "The hull is built from a list of measured and predicted phases of these elements, in the same method. Most of those were relaxed by a learned potential and then loosely by DFT, which in a few left the potential's cell as it was.", "In our tests the cohesive energies of 22 transition metals missed by 0.4 eV per atom on average, and a compound carries its elements' errors in proportion.", "A label such as Br1 counts that element's sites, in the structure's order.", "Our list of phases has no other structure of this formula, so none was compared.", "With spin–orbit coupling a gap in r²SCAN+rVV10 is usually too narrow, so it needn't be nearer the real one than the gap without."], "caution": "Some of these results are doubtful; see the notes after them.", "structure": {"cell": {"a": 13.68, "b": 7.185, "c": 6.751, "beta": 95.61}, "sites": [["Hg", "4i", 0.1622, 0, 0.5023], ["Pd", "2a", 0, 0, 0], ["Br", "4i", 0.1684, 0, 0.8881], ["Br", "4i", 0.3337, 0, 0.3787], ["Br", "8j", 0.0565, 0.2444, 0.2473]], "relaxed_in": "r²SCAN+rVV10", "before_relaxation": {"source": "a calculated one from the Alexandria database", "space_group": "C2/m", "cell": {"a": 14.503, "b": 7.963, "c": 6.834, "beta": 92.63}, "sites": [["Hg", "4i", 0.1689, 0, 0.4475], ["Pd", "2a", 0, 0, 0], ["Br", "4i", 0.1546, 0, 0.8456], ["Br", "4i", 0.3457, 0, 0.4376], ["Br", "8j", 0.0619, 0.2245, 0.2333]]}}, "values": {"formation_energy_eV_per_atom": -0.38, "energy_above_hull_meV_per_atom": 44, "cohesive_energy_eV_per_atom": 2.0, "band_gap_eV": 0.91, "gap_is_direct": false, "least_direct_gap_eV": 1.08, "density_g_per_cm3": 5.77, "volume_Å3_per_atom": 30.02, "magnetic_order": "none", "formation_energy_with_spin_orbit_eV_per_atom": -0.378, "band_gap_with_spin_orbit_eV": 0.8, "least_direct_gap_with_spin_orbit_eV": 0.99, "dimensions_of_bonding": 1, "is_polar": false, "nearest_neighbours_Å": {"Pd–Br": 2.49, "Hg–Br": 2.57}, "neighbours": {"Hg": "4 Br (1 at 2.57, 1 at 2.60 and 2 at 2.77 Å) [HgBr₄, with angles of 79, 104, 113 and 126°]", "Pd": "6 Br at 2.49 Å [PdBr₆ octahedron]", "Br1": "1 Pd at 2.49 Å and 1 Hg at 2.60 Å (Pd–Br–Hg 111°)", "Br2": "1 Hg at 2.57 Å", "Br3": "1 Pd at 2.49 Å and 1 Hg at 2.77 Å (Pd–Br–Hg 94°)"}, "shortest_distances_of_other_pairs_Å": {"Hg–Pd": 3.87}, "lowest_mixture_of_other_formulas": [{"formula": "HgBr2", "space_group": "Cmc2_1", "share_of_atoms": 0.545, "formation_energy_eV_per_atom": -0.542, "structure_is_from": "the Materials Project"}, {"formula": "PdBr3", "space_group": "C2/c", "share_of_atoms": 0.364, "formation_energy_eV_per_atom": -0.351, "structure_is_by_analogy": true}, {"formula": "Br2", "share_of_atoms": 0.091}], "energy_above_that_mixture_meV_per_atom": 44}, "notes_on_the_results": {"notes": ["DFT reaches this structure both by itself and after a learned potential has taken the relaxation's first steps. No distortion of lower symmetry was looked for, except any that an order of spins or orbitals brings, so the crystal may be unstable against one.", "The crystal's relaxation moved far from the starting structure.", "Through its 4 Br, Hg shares an edge with 1 Pd, and a corner with 1 Pd. Through its 6 Br, Pd shares edges with 2 Hg, and corners with 2 Hg.", "The strongest bonds, judged by their lengths, form chains, and the shortest contact between those is Br–Br at 3.36 Å.", "The formation energy is relative to solid Hg, fcc Pd (ferromagnetic in r²SCAN+rVV10, unlike the real metal; the moments lower that metal by about 10 meV per Pd atom) and solid Br₂.", "No moments survive from a start with parallel spins.", "The band gap is indirect, from Γ to the zone-boundary point k = (0, 0, 0.5). The least direct gap lies at a point near k = (0.57, 0, −0.16). Here k is in the reciprocal axes of the conventional cell.", "In our tests on compounds of Rh, Ir, Pd, Pt or Au with oxygen or a halogen, so narrow a gap in r²SCAN+rVV10 was typically 45 to 65% narrower than HSE06's, which may itself be too wide."]}, "run_times": {"relaxation_and_ground_state": ["The learned potential PET-MAD, first guess at the structure, which DFT may not use (11 atoms): 9 s on 4 vCPUs (Intel Xeon).", "r²SCAN+rVV10 single point, 3 runs (11 atoms): from 11 s (48 k-points) to 24 s (30 k-points, spin-polarised) on 4 vCPUs (Intel Xeon), summing to 56 s.", "r²SCAN+rVV10 single point, 2 runs (11 atoms, 128 k-points): 11 s each on 16 vCPUs (Intel Xeon).", "r²SCAN+rVV10 relaxation, 4 runs (11 atoms): from 7 s (36 k-points, 2 steps) to 13 s (135 k-points, 2 steps) on 16 vCPUs (Intel Xeon), summing to 41 s.", "r²SCAN+rVV10 relaxation (11 atoms, 18 k-points, 8 steps): 35 s on 4 vCPUs (Intel Xeon).", "r²SCAN+rVV10 single point with band energies, 2 runs (11 atoms, 80 k-points): 9 s (bands at 27 k-points) and 18 s (bands at 122 k-points) on 16 vCPUs (Intel Xeon).", "r²SCAN+rVV10+SOC single point with band energies, 2 runs (11 atoms, 48 k-points): 12 s (bands at 12 k-points) and 13 s (with a search for the band edges over many further k-points) on 16 vCPUs (Intel Xeon).", "Together these used 37 vCPU-minutes."]}}